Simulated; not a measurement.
{"formula": "Ba2Zn2P2O", "space_group": "C2/m", "property": "electronic permittivity and Born charges", "method": {"name": "HSE06 perturbation theory, with the ions held, on the structure from r²SCAN", "program": "dft", "known_error": "In our tests of HSE06 on 19 crystals without moments, the electronic permittivity was typically 2% from the measured one, and at worst 35% too low."}, "notes": ["The indices and the reflectance, at normal incidence, hold well below the gap and above the vibrations, and the polarisability is by Clausius and Mossotti's relation. A single permittivity is a mean over directions, and the single index and the reflectance follow from the mean electronic permittivity. The principal indices are listed lowest first, and the birefringence is their spread.", "Tensors have x along a and y in the plane of a and b, and a Born tensor is that of the atom at its site's listed position, with a row for each direction of the field.", "The structure's stability wasn't tested in HSE06.", "The remaining notes are on the crystal's structure and ground state.", "The gap of an oxide of Zn, Cd, In or tetravalent Sn in r²SCAN is often half the real one."], "caution": "Some of these results are doubtful; see the notes after them.", "values": {"electronic_permittivity": 7.27, "refractive_index": 2.7, "principal_refractive_indices": [2.573, 2.687, 2.824], "birefringence": 0.25, "reflectance_below_the_gap": 0.211, "electronic_polarisability_Å3_per_formula_unit": 24.3, "electronic_permittivity_tensor": [[6.69, 0, -0.19], [0, 7.97, 0], [-0.19, 0, 7.15]], "born_charges_e": [{"site": "Ba", "mean": 2.85, "tensor": [[2.94, 0, -0.08], [0, 2.68, 0], [-0.08, 0, 2.94]]}, {"site": "Zn", "mean": 1.8, "tensor": [[1.81, 0, -0.06], [0, 2.17, 0], [-0.19, 0, 1.42]]}, {"site": "P", "mean": -3.02, "tensor": [[-2.53, 0, 0.23], [0, -3.44, 0], [0.28, 0, -3.08]]}, {"site": "O", "mean": -3.28, "tensor": [[-4.44, 0, -0.17], [0, -2.82, 0], [-0.02, 0, -2.57]]}]}, "structure": {"cell": {"a": 12.029, "b": 4.027, "c": 7.359, "beta": 122.38}, "sites": [["Ba", "4i", 0.4535, 0, 0.7087], ["Zn", "4i", 0.1951, 0, 0.0826], ["P", "4i", 0.1927, 0, 0.7348], ["O", "2a", 0, 0, 0]], "relaxed_in": "r²SCAN", "starting_structure": "a calculated one from the Open Quantum Materials Database"}, "ground_state": {"method": "r²SCAN", "program": "dft", "energy_above_hull_meV_per_atom": 15, "magnetic_order": "none"}, "notes_on_the_results": {"notes": ["Those differ slightly, which adds to the error of any difference between the runs, and can by itself fail a check.", "The field's k-mesh was a little too coarse. So HSE06's response is corrected by two thirds of the change that r²SCAN shows from that mesh to a converged one, since HSE06's electronic permittivity changed by about that share in our tests. Uncorrected, the mean electronic permittivity is 7.09.", "Where the gap without exact exchange is narrow or closed, as it is here, HSE06's electronic permittivity can be far off."]}, "run_times": {"this_property": ["HSE06 single point (7 atoms, 60 k-points): 17 s on 16 vCPUs (Intel Xeon).", "HSE06 DFPT permittivity and Born charges with their ground state (7 atoms, 60 k-points): 7.3 min on 16 vCPUs (AMD EPYC).", "r²SCAN DFPT permittivity and Born charges with their ground state (7 atoms, 60 k-points): 28 s on 16 vCPUs (AMD EPYC).", "r²SCAN DFPT permittivity and Born charges with their ground state (7 atoms, 144 k-points, 540-point k-mesh for the density and further k-points of its own for the field's response): 48 s on 16 vCPUs (AMD EPYC).", "Together these used 2.4 vCPU-hours."]}}